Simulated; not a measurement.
{"formula": "ZrMo2", "space_group": "Fd-3m", "property": "the elastic constants, and the bulk, shear and Young's moduli", "method": {"name": "small strains, starting from the crystal as relaxed in r²SCAN+rVV10", "program": "our DFT code", "run_in": "r²SCAN+rVV10", "as_run": ["Our DFT code strained the relaxed crystal, in r²SCAN+rVV10."], "in_general": "The cell is strained slightly along each independent direction, its atoms are relaxed, and the elastic constants are read from the stresses, in the ground state's own method and magnetic order. The moduli are Hill's means for a dense polycrystal at 0 K. They say how a perfect crystal gives at first, and nothing of when it yields or breaks. Our DFT code, VASP or ABINIT gives the forces and stresses, and our own scripts fit the constants to them. Outside our DFT code they also relax the atoms, and they correct VASP's stress for its cutoff."}, "notes": ["Our DFT code strained the relaxed crystal, in r²SCAN+rVV10."], "values": {"bulk_modulus_in_GPa": 200, "shear_modulus_in_GPa": 62, "Young's_modulus_in_GPa": 168}, "structure": {"origin_choice": 2, "cell": {"a": 7.579}, "sites": [["Zr", "8a", 0.125, 0.125, 0.125], ["Mo", "16d", 0.5, 0.5, 0.5]], "relaxed_in": "r²SCAN+rVV10", "starting_structure": "a measured one from the Crystallography Open Database"}, "notes_on_the_results": {"notes": ["Elastic constants in GPa (atoms relaxed under strains of about 2%): C₁₁ = 271, C₁₂ = 164, C₄₄ = 68.1.", "A polycrystal, by Hill's mean: bulk modulus 200 GPa, shear modulus 61.8 GPa, Young's modulus 168 GPa, Poisson's ratio 0.36."]}, "run_times": {"this_calculation": ["Our DFT code, r²SCAN+rVV10 relaxation in a fixed cell for the elastic constants, 2 runs (6 atoms, 13×13×13 k-mesh, 3 steps): 19 to 21 s each on 16 vCPUs (AMD EPYC)."]}}